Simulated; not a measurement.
{"formula": "C11H11N3O7", "space_group": "P-1", "property": "relaxed structure and formation energy", "method": {"name": "r²SCAN+rVV10", "program": "dft", "known_error": "On molecular and organic crystals with hydrogen in our tests, none with a Hubbard U, it put 14 formation energies 0.1 eV per atom below their measured enthalpies, and made volumes 5% too small, on average. Its competing phases and elements may have used any of our builds. Put on one zero, their energies agreed within 0.13 meV per atom in nine of ten, but about one magnetic run in fifty ended in another state."}, "notes": ["The hull is built from a list of measured and predicted phases of these elements, in the same method. Most of those were relaxed by a learned potential and then loosely by DFT, which in a few left the potential's cell as it was.", "The formation energy leaves out zero-point energy, which matters with so much hydrogen, and in our tests those of compounds rich in N–H bonds lay 0.06 to 0.19 eV per atom below their measured enthalpies.", "The cohesive energy is relative to free atoms, and not to free molecules.", "An organic compound can lie far above the hull and still keep, since its bonds change only over high barriers.", "The groups are judged by their atoms' distances, and leave out bonds to metals.", "A label such as C1 counts that element's sites, in the structure's order.", "The formation energy is relative to graphite, H₂ molecules, O₂ molecules and N₂ molecules.", "Our list of phases has no other structure of this formula, so none was compared.", "In a crystal of molecules, the gap in r²SCAN+rVV10 was typically 35 to 45% narrower than by G₀W₀ in our tests."], "values": {"formation_energy_eV_per_atom": -0.488, "energy_above_hull_meV_per_atom": 204, "cohesive_energy_eV_per_atom": 5.01, "band_gap_eV": 2.67, "gap_is_direct": true, "least_direct_gap_eV": 2.67, "density_g_per_cm3": 1.64, "volume_Å3_per_atom": 9.41, "magnetic_order": "none", "covalent_groups_of_non_metals_per_formula_unit": {"C5H5N3O": 1, "C6H6O6": 1}, "dimensions_of_bonding": 0, "is_polar": false, "nearest_neighbours_Å": {"H–N": 1.01, "H–O": 1.01, "C–H": 1.08, "C–O": 1.23, "C–N": 1.33, "C–C": 1.34}, "neighbours": {"C1": "1 N at 1.34 Å and 2 C at 1.39 and 1.49 Å", "C2": "1 O at 1.25 Å, 1 N at 1.33 Å (O–C–N 124°) and 1 C at 1.49 Å", "C3": "2 H at 1.09 Å (109° apart) and 2 C at 1.49 and 1.51 Å (C–C–C 111°)", "C4, C9 and C11": "2 O at 1.23 to 1.32 Å (123 to 124° apart) and 1 C at 1.47 to 1.51 Å", "C5, C6 and C10": "1 H at 1.08 to 1.09 Å, 1 N at 1.33 Å and 1 C at 1.39 Å (N–C–C 121 to 122°)", "C7": "3 C (1 at 1.34 and 2 at 1.49 Å)", "C8": "1 H at 1.09 Å and 2 C at 1.34 and 1.47 Å (C–C–C 124°)", "H1, H2, H4, H6, H10 and H11": "1 C at 1.08 to 1.09 Å", "H3 and H7": "1 O at 1.01 to 1.02 Å, facing 1 O at 1.55 to 1.58 Å (O–H···O 177°)", "H5": "1 N at 1.01 Å, facing 1 O at 2.24 Å (N–H···O 139°)", "H8": "1 N at 1.02 Å, facing 1 O at 1.90 Å (N–H···O 166°)", "H9": "1 O at 1.03 Å, facing 1 O at 1.49 Å (O–H···O 169°)", "O1, O2, O5 and O7": "1 C at 1.23 to 1.25 Å", "O3, O4 and O6": "1 H at 1.01 to 1.03 Å and 1 C at 1.30 to 1.32 Å", "N1 and N3": "2 C at 1.33 to 1.34 Å (117° apart)", "N2": "2 H at 1.01 and 1.02 Å (121° apart) and 1 C at 1.33 Å"}, "lowest_mixture_of_other_formulas": [{"formula": "NH4HCO3", "space_group": "Pccn", "share_of_atoms": 0.625, "formation_energy_eV_per_atom": -0.965, "structure_is_from": "the Materials Project"}, {"formula": "C", "share_of_atoms": 0.25}, {"formula": "C3H3O3N3", "space_group": "C2/c", "share_of_atoms": 0.125, "formation_energy_eV_per_atom": -0.711, "structure_is_from": "the Materials Project"}], "energy_above_that_mixture_meV_per_atom": 204}, "structure": {"cell": {"a": 4.883, "b": 9.974, "c": 12.72, "alpha": 93.43, "beta": 101.84, "gamma": 95.11}, "sites": [["C", "2i", 0.06, 0.2709, 0.3675], ["C", "2i", 0.121, 0.728, 0.5513], ["C", "2i", 0.0984, 0.3172, 0.7809], ["C", "2i", 0.1583, 0.052, 0.8828], ["C", "2i", 0.1888, 0.1557, 0.3473], ["C", "2i", 0.251, 0.3772, 0.2429], ["C", "2i", 0.2421, 0.204, 0.7424], ["C", "2i", 0.2705, 0.0868, 0.7881], ["C", "2i", 0.2815, 0.3967, 0.8785], ["C", "2i", 0.3723, 0.2605, 0.2199], ["C", "2i", 0.3919, 0.232, 0.6536], ["H", "2i", 0.0965, 0.7184, 0.1956], ["H", "2i", 0.0502, 0.388, 0.7189], ["H", "2i", 0.1164, 0.9095, 0.9735], ["H", "2i", 0.165, 0.0678, 0.3921], ["H", "2i", 0.218, 0.5378, 0.5821], ["H", "2i", 0.2808, 0.4671, 0.2012], ["H", "2i", 0.2855, 0.5425, 0.985], ["H", "2i", 0.3682, 0.6141, 0.4821], ["H", "2i", 0.363, 0.8438, 0.4324], ["H", "2i", 0.3885, 0.0122, 0.7569], ["H", "2i", 0.4965, 0.2559, 0.1582], ["O", "2i", 0.0344, 0.1287, 0.932], ["O", "2i", 0.1484, 0.8296, 0.5005], ["O", "2i", 0.157, 0.4919, 0.9187], ["O", "2i", 0.2068, 0.9297, 0.9106], ["O", "2i", 0.4086, 0.3454, 0.62], ["O", "2i", 0.491, 0.87, 0.3803], ["O", "2i", 0.4744, 0.6254, 0.0851], ["N", "2i", 0.0915, 0.382, 0.3158], ["N", "2i", 0.2455, 0.6172, 0.538], ["N", "2i", 0.3428, 0.1503, 0.2722]], "relaxed_in": "r²SCAN+rVV10", "before_relaxation": {"source": "a measured one from the Crystallography Open Database", "space_group": "P-1", "cell": {"a": 5.063, "b": 10.312, "c": 12.716, "alpha": 92.33, "beta": 101.01, "gamma": 92.65}, "sites": [["C", "2i", 0.0583, 0.27, 0.3675], ["C", "2i", 0.1166, 0.7266, 0.55], ["C", "2i", 0.1276, 0.3191, 0.7883], ["C", "2i", 0.1671, 0.0536, 0.8853], ["C", "2i", 0.1875, 0.1594, 0.3476], ["C", "2i", 0.2331, 0.3696, 0.2398], ["C", "2i", 0.2702, 0.2071, 0.7513], ["C", "2i", 0.2872, 0.0904, 0.7921], ["C", "2i", 0.2949, 0.3959, 0.8826], ["C", "2i", 0.3561, 0.2587, 0.22], ["C", "2i", 0.4219, 0.2362, 0.6629], ["H", "2i", 0.0383, 0.7135, 0.1921], ["H", "2i", 0.0805, 0.3761, 0.7296], ["H", "2i", 0.1502, 0.918, 0.9634], ["H", "2i", 0.1676, 0.0873, 0.3876], ["H", "2i", 0.2167, 0.5548, 0.5779], ["H", "2i", 0.2558, 0.4417, 0.2001], ["H", "2i", 0.2823, 0.522, 0.9735], ["H", "2i", 0.3382, 0.6119, 0.4912], ["H", "2i", 0.3728, 0.8405, 0.4144], ["H", "2i", 0.3793, 0.0284, 0.7606], ["H", "2i", 0.457, 0.258, 0.1661], ["O", "2i", 0.0479, 0.1267, 0.934], ["O", "2i", 0.1362, 0.8224, 0.4967], ["O", "2i", 0.1777, 0.4849, 0.9229], ["O", "2i", 0.2075, 0.9334, 0.9089], ["O", "2i", 0.4253, 0.3426, 0.6263], ["O", "2i", 0.4514, 0.8617, 0.3664], ["O", "2i", 0.4658, 0.625, 0.0861], ["N", "2i", 0.0819, 0.3774, 0.3142], ["N", "2i", 0.2377, 0.6187, 0.5384], ["N", "2i", 0.3394, 0.1521, 0.2734]]}}, "measured": ["Measured at an unlisted temperature: a = 5.063 Å, b = 10.312 Å, c = 12.716 Å, α = 92.33°, β = 101.01° and γ = 92.65° (Wang et al., CrystEngComm, 2015; COD 7218808). The relaxed volume is 7.4% smaller. In the measured cell, the relaxed fractional coordinates put every atom within 0.30 Å of its measured place."], "notes_on_the_results": {"notes": ["DFT reaches this structure both by itself and after a learned potential has taken the relaxation's first steps. No distortion of lower symmetry was looked for, except any that an order of spins or orbitals brings, so the crystal may be unstable against one.", "Its volume ends 7% smaller than in the measured structure from which it began. The calculation leaves out thermal and zero-point expansion.", "The strongest bonds, judged by their lengths, form separate C₆H₆O₆ and C₅H₅ON₃ groups, and the shortest contact between those is H–O at 1.49 Å. Between atoms other than H it is O–O at 2.51 Å.", "No moments survive from a start with parallel spins.", "The band gap is direct, at the zone-boundary point k = (0, 0, 0.5). Here k is in the reciprocal axes of the conventional cell."]}, "run_times": {"relaxation_and_ground_state": ["The learned potential PET-MAD, first guess at the structure, which DFT may not use (64 atoms): 29 s on 4 vCPUs (Intel Xeon).", "r²SCAN+rVV10 single point, 2 runs (64 atoms, spin-polarised): 21 s (16 k-points) and 27 s (20 k-points) on 16 vCPUs (Intel Xeon).", "r²SCAN+rVV10 relaxation, 5 runs (64 atoms): from 6 s (12 k-points, 2 steps) to 35 s (12 k-points, 13 steps) on 16 vCPUs, summing to 2.0 min.", "r²SCAN+rVV10 single point with band energies, 2 runs (64 atoms, 20 k-points): 15 s (bands at 22 k-points) and 36 s (bands at 74 k-points) on 16 vCPUs (Intel Xeon).", "Together these used 61 vCPU-minutes."]}}